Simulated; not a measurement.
{"material": "amorphous SiO₂/largely crystalline HfO₂ with an oxide layer of Al", "family": "dipole layers between amorphous silica and largely crystalline hafnia", "design": {"dopant": "Al", "codopant": null, "share": 50}, "added_cations_1e14_per_cm2": {"Al": 7.26}, "method": "Learned potentials made this structure. NEP89 quenched the two films, and PET-MAD relaxed them, and then, with every mass set to 25 u, melted the middle of the stack at 5000 K, held it at 3200 K for 4.5 ps, cooled it to 1400 K in 9 ps and then to 100 K, and relaxed it. r²SCAN at 500 eV (PAW, Γ point, dipole correction) then relaxed it for up to 12 steps, towards 0.12 eV/Å. Atoms tagged 0 stayed where the potentials put them, and those tagged 2 moved as one body. The undoped stacks' and crystalline oxides' values were calculated beforehand in the DFT code, with the same PAW files. A threshold shift is the vacuum step of a blank, which is the same stack with a layer of HfO₂, less this stack's.", "check_against_measurements": "This method missed its check: for six elements, differences between mean shifts were 0.32 V off, where 0.25 was allowed and predicting no change gives 0.44. That supports a large change's direction, and not its size. The other quantities are unchecked. Measured with Al alone, in other stacks: +40 mV for each 10¹⁴/cm² (Suarez-Segovia et al., IEEE Electron Device Letters), and +0.12 V for 0.56 nm of its oxide (Zheng et al., IEEE Transactions on Electron Devices, 2022).", "limits": "There is no silicon channel, gate metal or fixed charge, and the layer was put at the interface by hand. The potentials have no explicit long-range electrostatics. PET-MAD's energies favour large dipoles more than r²SCAN's do, so it probably exaggerates differences between layers. The slab's free faces can set its gap. The melt's height is fixed by an assumed volume for each oxide, which the added thickness mostly repeats.", "note": "This is one small glass. Its step scatters from glass to glass by 0.6 to 1.2 V, depending on the layer, so only the mean of many is a prediction. A state's shares are as the DFT code divides it among the atoms, and another division would give other shares.", "zero_of_the_shifts": "The blank only adds HfO₂ to HfO₂, which should shift nothing, yet its vacuum step lies 0.26 ± 0.05 V from that of the stack with no layer, for an unknown cause. So the zero of these shifts is unsure by about that much, and those from the blank were mostly more negative than the measured ones.", "threshold_shift_of_all_cells_V": {"mean": 0.183, "standard_error": 0.08, "cells": 128, "mean_from_the_stack_with_no_layer": 0.448}, "r2SCAN": {"vacuum_step_hafnia_less_silica_eV": -2.486, "slab_gap_eV": 3.659, "highest_filled_state_shares": {"O": 0.95, "Si": 0.02, "Hf": 0.01, "Al": 0.02}, "lowest_empty_state_shares": {"O": 0.39, "Si": 0.0, "Hf": 0.61, "Al": 0.0}, "threshold_shift_V": 0.811, "largest_force_left_eV_per_angstrom": 0.964, "dopants": {"Al": {"effective_coordination_number": 4.14, "oxygen_bond_angstrom": 1.799, "share_of_its_oxygens_on_Si": 0.44, "share_of_its_oxygens_on_Hf": 0.56}}, "Si_O_Si_bridges": 39, "oxygens_on_one_Si": 18, "O_O_bonds": 0}, "structure_from_the_learned_potentials": {"cell_angstrom": [10.5, 10.5, 29.0], "elements": "O O O Si O O O Si Si Si O O O O Si O O O O O O O O O O Si Si O O O Si Si O Si O O Si O O O Si Si Si O Si O O Si O O O O O O O O Si O Si O O Si Si O Si O Si Si O Si O O O Hf O O Hf O O Hf O O O Hf O O Hf Hf Hf O O Hf Hf O O O Hf Hf O O O O O O O Hf O Hf Hf Hf O O O O O O O Hf O O Hf O O Hf O Hf O O O Hf Hf O Hf O O O O O O O O Hf Hf O O O Al O O Al O O O Al Al O O Al O Al O O Al Al", "tags": "10011101101011011000001010011010111000100000101001110010001011000011011122122111111212222111221121222212211112121222111122112111111121211222212111111111111111111111", "positions_angstrom": [[6.832, 10.199, 12.431], [8.244, 7.063, 5.353], [1.873, 1.411, 7.172], [2.155, 5.844, 11.95], [0.935, 6.725, 12.547], [2.345, 6.241, 10.361], [1.326, 9.439, 7.442], [7.294, 6.491, 11.19], [9.661, 2.47, 9.833], [7.905, 9.722, 8.649], [6.887, 2.594, 12.097], [9.821, 8.393, 6.632], [8.639, 6.974, 11.939], [1.448, 1.731, 17.382], [4.308, 3.884, 6.562], [2.736, 1.569, 11.527], [5.038, 3.71, 10.605], [9.495, 9.501, 8.978], [7.973, 9.884, 5.438], [5.726, 4.216, 5.838], [7.394, 2.097, 5.706], [3.8, 10.243, 7.667], [9.474, 1.802, 15.851], [7.485, 3.846, 7.755], [7.558, 5.996, 9.626], [7.238, 3.66, 6.142], [0.405, 1.994, 6.922], [0.374, 2.449, 10.917], [6.604, 5.264, 12.003], [1.698, 5.361, 7.908], [5.535, 2.145, 18.249], [2.68, 9.256, 8.289], [2.453, 3.685, 9.904], [3.066, 10.496, 11.129], [8.663, 1.391, 10.482], [7.784, 0.582, 7.768], [1.443, 4.853, 6.378], [3.001, 4.612, 5.867], [4.837, 3.65, 13.221], [8.394, 4.509, 5.363], [8.338, 4.94, 8.613], [3.43, 1.327, 7.562], [1.965, 6.646, 8.848], [0.536, 7.417, 8.905], [6.109, 9.379, 11.201], [4.382, 4.26, 8.166], [9.168, 4.023, 9.679], [0.031, 8.687, 8.034], [7.431, 8.528, 7.61], [2.389, 9.877, 9.786], [2.394, 9.65, 12.348], [4.613, 10.02, 11.127], [0.649, 3.451, 6.285], [0.347, 5.81, 5.575], [6.903, 9.821, 9.87], [4.195, 2.248, 6.475], [9.213, 5.822, 5.89], [9.158, 5.789, 7.517], [5.879, 3.812, 11.985], [9.852, 1.128, 6.042], [3.52, 6.189, 12.704], [1.856, 2.955, 11.212], [8.248, 0.815, 6.214], [3.086, 7.684, 8.229], [8.273, 8.459, 6.195], [10.147, 2.132, 8.317], [1.467, 9.454, 13.595], [3.976, 3.435, 9.469], [3.798, 1.894, 9.034], [8.082, 1.852, 14.934], [10.345, 9.228, 13.312], [6.229, 7.764, 11.261], [9.184, 1.03, 21.371], [5.261, 9.866, 22.072], [7.65, 8.33, 14.504], [3.987, 2.724, 23.269], [5.46, 6.187, 21.759], [6.166, 8.864, 19.675], [9.454, 7.931, 20.899], [2.15, 4.301, 19.6], [7.309, 0.571, 15.568], [9.504, 1.585, 18.451], [1.231, 0.413, 14.458], [2.88, 7.749, 23.016], [1.694, 6.421, 19.879], [1.092, 4.4, 21.576], [5.354, 2.653, 21.729], [7.814, 0.987, 22.907], [0.423, 6.396, 21.559], [2.007, 8.475, 14.715], [6.5, 0.833, 18.079], [5.077, 9.679, 18.304], [2.64, 4.402, 22.878], [3.441, 9.704, 23.464], [8.918, 3.792, 21.029], [7.212, 6.72, 20.807], [0.022, 2.598, 21.836], [2.206, 0.687, 19.079], [6.06, 8.135, 22.561], [6.909, 5.974, 23.256], [3.846, 4.307, 21.233], [6.375, 4.372, 21.352], [0.451, 4.134, 18.711], [8.774, 9.508, 22.869], [1.186, 8.344, 22.106], [9.935, 5.604, 17.542], [7.12, 3.086, 14.844], [2.23, 8.068, 18.678], [7.715, 4.373, 19.41], [8.035, 7.608, 22.43], [3.957, 7.311, 17.96], [9.183, 2.656, 23.389], [0.892, 9.683, 19.522], [1.509, 2.732, 23.441], [1.611, 6.158, 23.32], [1.164, 0.741, 21.901], [3.422, 9.52, 19.531], [7.814, 7.659, 19.072], [6.434, 5.772, 18.572], [3.073, 4.595, 17.788], [10.272, 9.837, 21.307], [3.914, 7.777, 21.357], [1.819, 2.396, 20.106], [4.838, 5.577, 17.398], [6.198, 0.044, 23.647], [2.639, 0.913, 15.906], [8.68, 9.375, 18.761], [4.135, 1.307, 18.387], [8.517, 7.077, 17.137], [5.073, 3.001, 15.024], [8.46, 0.306, 17.476], [8.622, 3.982, 17.684], [7.946, 4.3, 22.754], [6.028, 2.95, 19.55], [6.477, 0.925, 21.342], [9.129, 5.946, 19.353], [0.436, 4.201, 16.298], [6.708, 2.739, 23.237], [9.339, 6.033, 22.766], [3.864, 0.927, 21.393], [4.065, 6.015, 23.278], [6.052, 9.362, 14.843], [2.74, 1.123, 23.04], [0.962, 7.121, 17.231], [9.55, 9.637, 16.013], [10.054, 7.013, 14.834], [8.838, 8.021, 15.692], [4.555, 0.908, 15.207], [5.437, 3.299, 17.117], [9.916, 0.134, 14.574], [2.678, 9.888, 17.232], [1.843, 4.219, 12.239], [6.106, 8.938, 16.798], [7.806, 1.172, 11.975], [1.242, 7.125, 15.45], [4.752, 7.982, 14.517], [4.948, 5.27, 15.447], [2.177, 4.338, 16.13], [2.465, 5.873, 15.276], [9.908, 7.38, 13.005], [3.001, 2.948, 15.489], [8.814, 1.203, 13.557], [4.018, 6.41, 14.325], [10.319, 2.758, 17.39]]}, "structure_after_r2SCAN": {"cell_angstrom": [10.5, 10.5, 29.0], "elements": "O O O Si O O O Si Si Si O O O O Si O O O O O O O O O O Si Si O O O Si Si O Si O O Si O O O Si Si Si O Si O O Si O O O O O O O O Si O Si O O Si Si O Si O Si Si O Si O O O Hf O O Hf O O Hf O O O Hf O O Hf Hf Hf O O Hf Hf O O O Hf Hf O O O O O O O Hf O Hf Hf Hf O O O O O O O Hf O O Hf O O Hf O Hf O O O Hf Hf O Hf O O O O O O O O Hf Hf O O O Al O O Al O O O Al Al O O Al O Al O O Al Al", "tags": "10011101101011011000001010011010111000100000101001110010001011000011011122122111111212222111221121222212211112121222111122112111111121211222212111111111111111111111", "positions_angstrom": [[6.826, 10.069, 12.462], [8.244, 7.063, 5.353], [1.873, 1.411, 7.172], [2.074, 5.87, 11.985], [0.9, 6.78, 12.639], [2.228, 6.253, 10.386], [1.326, 9.439, 7.442], [7.36, 6.452, 11.17], [9.729, 2.491, 9.831], [7.905, 9.722, 8.649], [7.015, 2.473, 12.114], [9.821, 8.393, 6.632], [8.707, 6.961, 11.874], [1.38, 1.613, 17.188], [4.308, 3.884, 6.562], [2.757, 1.534, 11.599], [5.517, 3.551, 10.346], [9.495, 9.501, 8.978], [7.973, 9.884, 5.438], [5.726, 4.216, 5.838], [7.394, 2.097, 5.706], [3.8, 10.243, 7.667], [9.599, 1.77, 15.517], [7.485, 3.846, 7.755], [7.561, 6.01, 9.594], [7.238, 3.66, 6.142], [0.405, 1.994, 6.922], [0.543, 2.525, 10.777], [6.736, 5.191, 11.981], [1.698, 5.361, 7.908], [5.409, 2.066, 18.088], [2.68, 9.256, 8.289], [2.847, 3.805, 10.224], [3.08, 10.473, 11.142], [8.807, 1.341, 10.466], [7.784, 0.582, 7.768], [1.443, 4.853, 6.378], [3.001, 4.612, 5.867], [4.859, 3.593, 12.953], [8.394, 4.509, 5.363], [8.338, 4.94, 8.613], [3.43, 1.327, 7.562], [1.965, 6.646, 8.848], [0.536, 7.417, 8.905], [6.098, 9.304, 11.182], [4.382, 4.26, 8.166], [9.152, 4.021, 9.696], [0.031, 8.687, 8.034], [7.431, 8.528, 7.61], [2.4, 9.879, 9.79], [2.471, 9.568, 12.346], [4.637, 9.995, 11.089], [0.649, 3.451, 6.285], [0.347, 5.81, 5.575], [6.962, 9.829, 9.925], [4.195, 2.248, 6.475], [9.213, 5.822, 5.89], [9.158, 5.789, 7.517], [6.062, 3.715, 11.866], [9.852, 1.128, 6.042], [3.49, 6.212, 12.655], [1.973, 2.999, 11.305], [8.248, 0.815, 6.214], [3.086, 7.684, 8.229], [8.273, 8.459, 6.195], [10.147, 2.132, 8.317], [1.532, 9.397, 13.597], [4.19, 3.392, 9.484], [3.798, 1.894, 9.034], [8.142, 1.812, 14.735], [10.408, 9.191, 13.398], [6.244, 7.699, 11.257], [8.685, 0.734, 21.035], [4.761, 9.571, 21.736], [8.076, 8.186, 14.242], [3.487, 2.428, 22.933], [4.96, 5.891, 21.423], [6.18, 8.611, 19.335], [8.988, 7.631, 20.63], [1.888, 3.97, 19.328], [7.37, 0.531, 15.399], [9.021, 1.728, 18.051], [1.314, 0.407, 14.358], [2.381, 7.454, 22.68], [1.55, 6.033, 19.828], [0.593, 4.104, 21.24], [4.854, 2.358, 21.393], [7.315, 0.691, 22.571], [-0.077, 6.1, 21.223], [2.148, 8.531, 14.78], [6.092, 0.616, 17.775], [5.042, 9.17, 17.877], [2.141, 4.107, 22.543], [2.942, 9.408, 23.128], [8.518, 3.564, 20.732], [6.776, 6.434, 20.487], [-0.478, 2.302, 21.5], [2.298, 0.539, 18.944], [5.56, 7.839, 22.225], [6.409, 5.679, 22.92], [3.347, 4.011, 20.898], [5.875, 4.077, 21.016], [0.2, 3.926, 18.393], [8.275, 9.212, 22.534], [0.686, 8.049, 21.77], [9.949, 5.526, 17.219], [7.183, 3.058, 14.749], [2.283, 7.768, 19.001], [7.743, 4.096, 18.863], [7.536, 7.313, 22.095], [3.996, 7.208, 17.767], [8.683, 2.361, 23.053], [1.076, 9.38, 19.278], [1.01, 2.437, 23.105], [1.111, 5.862, 22.984], [0.665, 0.445, 21.565], [3.677, 9.385, 19.412], [7.78, 7.442, 18.929], [6.423, 5.595, 18.212], [2.974, 4.508, 17.642], [9.772, 9.541, 20.972], [3.414, 7.481, 21.022], [1.348, 2.104, 19.915], [4.794, 5.378, 17.158], [5.698, -0.252, 23.311], [2.756, 1.032, 15.7], [8.734, 9.351, 18.828], [3.888, 1.915, 18.706], [8.606, 7.073, 17.077], [5.147, 3.012, 14.788], [8.192, 0.145, 17.413], [8.544, 4.127, 17.088], [7.447, 4.005, 22.418], [6.344, 2.686, 19.209], [5.978, 0.63, 21.006], [9.128, 5.696, 19.167], [0.501, 4.146, 16.023], [6.208, 2.444, 22.901], [8.839, 5.737, 22.431], [3.364, 0.632, 21.057], [3.566, 5.719, 22.942], [6.445, 9.237, 14.522], [2.24, 0.827, 22.704], [1.118, 7.033, 17.314], [9.561, 9.674, 16.021], [10.249, 6.952, 15.015], [9.001, 8.034, 15.704], [4.607, 1.024, 14.919], [5.348, 3.24, 16.94], [10.009, 0.161, 14.558], [3.233, 10.174, 17.074], [1.736, 4.246, 12.347], [6.585, 8.863, 16.55], [7.882, 1.034, 11.882], [1.446, 7.185, 15.572], [5.02, 7.956, 14.364], [5.074, 5.207, 15.214], [2.208, 4.348, 15.959], [2.674, 5.948, 15.311], [9.826, 7.392, 13.119], [3.066, 3.022, 15.278], [8.855, 1.065, 13.397], [4.128, 6.444, 14.212], [10.304, 2.609, 17.045]]}, "run_times": ["melt and quench of 2 cells with the learned potential PET-MAD, 64 runs (164 atoms): 2,243 to 5,578 s each on 4 vCPUs (AMD EPYC, Intel Xeon).", "r²SCAN relaxation, 128 runs (164 atoms): 92 to 671 s each on 16 vCPUs (AMD EPYC, Intel Xeon).", "HSE06 single point, 4 runs (164 atoms): 344 to 856 s each on 16 vCPUs (AMD EPYC, Intel Xeon)."]}